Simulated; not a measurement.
{"formula": "Ba2NbN3", "space_group": "C2/c", "property": "surface energy and band edges", "of": {"face": "(0 1 0)", "termination": "2 Ba, with 2 N at 0.50 Å, 2 Ba at 1.00 Å and 2 N at 1.29 Å beneath it as cut"}, "method": {"name": "r²SCAN on a slab, with HSE06 for the band edges that are marked so", "program": "dft", "known_error": "In our tests on ten faces, ionisation energies were on average 0.4 eV off in HSE06 and 0.8 in r²SCAN, and up to 1.1 and 1.7 too low (MgO), and seven faces' affinities 0.3 and 0.4 eV off on average, and up to 0.9 and 1.2; the surface energy is untested."}, "notes": ["The slab is bare and stoichiometric. A learned potential (PET-OMat) chose its cut and starting positions, from which r²SCAN relaxed it, with its middle held. A reconstruction may have been missed.", "The remaining notes are on the crystal's structure and ground state.", "The gap in r²SCAN is typically 20 to 30% too narrow, by our tests."], "values": {"surface_energy_J_per_m2": 0.53, "ionisation_energy_eV": 2.31, "electron_affinity_eV": -0.01, "ionisation_energy_hse06_eV": 2.66, "electron_affinity_hse06_eV": -0.27, "tensile_surface_stress_averaged_over_directions_N_per_m": 1.1, "outer_atoms_move_out_from_slab_middle_A": {"Ba": -0.13}}, "structure": {"cell": {"a": 6.174, "b": 11.815, "c": 13.278, "beta": 91.49}, "sites": [["Ba", "8f", 0.2426, 0.1138, 0.4237], ["Ba", "8f", 0.2464, 0.1986, 0.8569], ["Nb", "8f", 0.2386, 0.498, 0.3338], ["N", "4e", 0, 0.0063, 0.25], ["N", "4e", 0, 0.567, 0.25], ["N", "8f", 0.1852, 0.3435, 0.3707], ["N", "8f", 0.223, 0.0895, 0.0495]], "relaxed_in": "r²SCAN", "starting_structure": "a calculated one from the Materials Project", "slab": {"atoms": 72, "thickness_A": 17.7, "surface_cell": {"a": 6.17, "b": 13.28, "gamma": 88.5}}}, "ground_state": {"method": "r²SCAN", "program": "dft", "energy_above_hull_meV_per_atom": 0, "magnetic_order": "none"}, "notes_on_the_results": {"notes": ["The slab's lowest empty level lies 0.7 eV below the crystal's conduction band. It isn't counted as a state of the face, since it is bound by under 0.7 eV, if at all, and so probably spreads into the vacuum.", "The cut breaks 9.8 Ba–N (2.80 to 2.82 Å) bonds per nm², besides 4.9 Ba–N (3.45 Å) contacts, for the two new faces together."]}, "run_times": {"this_property": ["The learned potential PET-OMat, first guess at the structure, which DFT may not use (24 atoms): 9 s on 4 vCPUs (AMD EPYC).", "The learned potential PET-OMat, screening and relaxations of candidate slabs, 3 runs (at most 128 atoms): from 62 s (1 face) to 7.5 min (16 faces) on 16 vCPUs, summing to 11 min.", "r²SCAN relaxation in a fixed cell, 5 runs (cell with vacuum): from 20 s (24 atoms, 9 k-points, 6 steps) to 44 s (72 atoms, 6 k-points, 5 steps) on 16 vCPUs (AMD EPYC), summing to 2.7 min.", "r²SCAN single point, 6 runs: from 11 s (24 atoms, 16 k-points, cell with vacuum) to 44 s (72 atoms, 8 k-points, cell with vacuum) on 16 vCPUs (AMD EPYC), summing to 2.3 min.", "r²SCAN single point, 4 runs: from 15 s (24 atoms, 32 k-points) to 23 s (48 atoms, 2 k-points, cell with vacuum) on 4 vCPUs (AMD EPYC), summing to 74 s.", "r²SCAN single point with band energies, 2 runs (cell with vacuum): 62 s (48 atoms, 16 k-points, bands at 20 k-points) and 73 s (72 atoms, 8 k-points, bands at 17 k-points) on 16 vCPUs (AMD EPYC).", "r²SCAN single point with band energies (24 atoms, 24 k-points, bands at 1 k-point): 15 s on 4 vCPUs (AMD EPYC).", "HSE06 single point with band energies (24 atoms, 24 k-points, bands at 2 k-points): 23 s on 32 vCPUs (AMD EPYC).", "HSE06 single point, 2 runs (cell with vacuum): 3.9 min (24 atoms, 4 k-points) and 8.2 min (48 atoms, 2 k-points) on 16 vCPUs (AMD EPYC).", "Together these used 8.4 vCPU-hours.", "These runs were for 3 cuts of its faces together."]}}